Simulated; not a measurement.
{"formula": "La4PdSn3", "space_group": "Pmm2", "property": "magnetic ground state among collinear orders", "method": {"name": "r²SCAN", "program": "dft", "known_error": "On metals with no moment on V to Ni or in an f shell in our tests, it told rightly whether a magnet has a net moment or is an antiferromagnet in 4 of 7, gave moments to 7 of 18 that have no magnetic order, and made weak magnets' moments several times too large. Its competing phases and elements may have used any of our builds. Put on one zero, their energies agreed within 0.13 meV per atom in nine of ten, but about one magnetic run in fifty ended in another state."}, "notes": ["The moments are spins alone, and a site's is that within a sphere whose radius is about 0.4 of its atom's shortest bond.", "A label such as La1 counts that element's sites, in the structure's order.", "The values with spin–orbit coupling rest on a further run, with no atom moved and the spins started along c. All the others leave it out.", "The polarisation is averaged over about 0.1 eV."], "caution": "Some of these results are doubtful; see the notes after them.", "values": {"magnetic_order": "ferrimagnetic", "kind_of_order_is_decided_in_this_method": false, "net_moment_μB_per_formula_unit": 0.09, "magnetisation_T": 0.004, "site_moments_μB": {"La1": -0.04, "La2": 0.05, "La3": 0.06}, "spin_polarisation_at_fermi_level_percent": 5, "with_spin_orbit": {"net_spin_moment_μB_per_formula_unit": 0.07}, "without_it_on_the_same_k_points": {"net_spin_moment_μB_per_formula_unit": 0.06}, "list_of_orders": [{"order": "weak moments", "energy_meV_per_magnetic_atom": 0}, {"order": "no moments", "energy_meV_per_magnetic_atom": 4.0}]}, "structure": {"cell": {"a": 4.563, "b": 4.6, "c": 11.78}, "sites": [["La", "1a", 0, 0, 0], ["La", "1b", 0, 0.5, 0.4718], ["La", "1c", 0.5, 0, 0.7065], ["La", "1d", 0.5, 0.5, 0.2139], ["Pd", "1a", 0, 0, 0.2681], ["Sn", "1b", 0, 0.5, 0.7606], ["Sn", "1c", 0.5, 0, 0.4227], ["Sn", "1d", 0.5, 0.5, 0.9335]], "relaxed_in": "r²SCAN", "starting_structure": "a calculated one from the Alexandria database"}, "ground_state": {"method": "r²SCAN", "program": "dft", "energy_above_hull_meV_per_atom": 91}, "notes_on_the_results": {"notes": ["By their coarse meshes of k-points, the list's energies can be several meV off.", "The magnetic order is undecided, since the lowest states are too close to rank with confidence. The values are for one of them. Spins are opposed in all of the La1–La3 pairs at 4.14 Å and in none of the La2–La3 pairs at 4.26 Å. DFT often gives a metal weak moments that the real one lacks, so this one's may not be real.", "This is the lowest state found from seven collinear starts. The list's distances and energies, per magnetic atom, are from rougher runs with fewer k-points, on the structure relaxed from parallel spins. With the two compared states relaxed and with the full k-points, the best other state whose large spins aren't parallel, which has no moments, lies 2.3 meV per magnetic atom higher. The atoms that count as magnetic here are 3/4 of the La."]}}